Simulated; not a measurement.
{"formula": "RbDy2CuSe4", "space_group": "Cmcm", "property": "Bader charges", "method": {"name": "r²SCAN+rVV10, with Bader's analysis of the density", "program": "our DFT code", "known_error": "In our tests on ten compounds of lanthanides with 4f in the core, our DFT code's charge on the lanthanide was 0.03 to 0.08 e higher than VASP's, and no other element's differed by more."}, "notes": ["Sites are numbered by element in the order of the structure's list, and are given only where an element's atoms differ by 0.05 e or more.", "A Bader charge is not an oxidation state: in a salt it's usually smaller, and in an alloy it also counts how the atoms share the space.", "Our own script averages the atoms' charges, and gives any maximum of the density on a bond between two like atoms of a non-metal or metalloid to those atoms.", "The remaining notes are on the crystal's structure and ground state.", "Dy is calculated as trivalent, with its 4f electrons held in the core, so their moment and levels are left out. Its PAW file is pslibrary's, regenerated with an added f projector that was set by agreement with VASP.", "r²SCAN+rVV10 puts Cu's and Ag's filled d levels too high, so such a compound's gap is typically 0.6 to 1.1 eV too narrow, and can close."], "values": {"mean_charges_e": {"Rb": 0.79, "Dy": 1.88, "Cu": 0.34, "Se": -1.22}, "charges_of_unlike_sites_e": {"Se1": -1.35, "Se2": -1.11, "Se3": -1.22}, "mean_basin_volumes_Å3": {"Rb": 25.3, "Dy": 16.5, "Cu": 14.4, "Se": 33.3}}, "structure": {"cell": {"a": 4.098, "b": 14.102, "c": 14.247}, "sites": [["Rb", "4c", 0, 0.1102, 0.25], ["Dy", "8f", 0, 0.3657, 0.0635], ["Cu", "4c", 0, 0.837, 0.25], ["Se", "4a", 0, 0, 0], ["Se", "4c", 0, 0.4302, 0.25], ["Se", "8f", 0, 0.2632, 0.6102]], "relaxed_in": "r²SCAN+rVV10", "starting_structure": "a measured one from the Crystallography Open Database"}, "ground_state": {"method": "r²SCAN+rVV10", "program": "our DFT code", "energy_above_hull_meV_per_atom": 0, "magnetic_order_without_4f_moments": "none"}, "run_times": {"this_property": ["Our DFT code, r²SCAN+rVV10 single point with Bader charges (16 atoms, 96 k-points): 24 s on 16 vCPUs (AMD EPYC)."]}}